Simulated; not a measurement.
{"material": "amorphous Ta₀.₉Y₀.₁O₂.₄ on monolayer WS₂", "family": "amorphous insulators on monolayer channels", "design": {"channel": "WS2", "host": "Ta", "guest": "Y", "share": 0.1, "nitrogen": 0}, "what": "one cell of amorphous Ta₀.₉Y₀.₁O₂.₄", "formula": "Ta27Y3O72", "method": "Quenched from the melt with the learned potential PET-MAD, which also gave the vibrations, and relaxed with its cell in r²SCAN (our DFT code). The gap with vibrations is from one snapshot, so its difference from the gap at rest is noisy. A gap is at Γ. It passes over one filled level for every 20 anions, and up to as many empty ones that are spread over fewer than ten atoms. The optical permittivity is from r²SCAN in VASP.", "check_against_measurements": {"summary": "This method failed its check, against 20 barriers for holes by photoemission on MoS₂ and WS₂ of one or more layers. A change of insulator was 1.31 eV off (root mean square), where 0.5 was allowed and predicting no change gives 1.28. The values were 1.0 eV off, and the worst, one each of TiO₂ and ZnO, 2.5 eV. Three changes of channel on silica were 0.95 eV off, against 0.57. Six conduction edges by internal photoemission were from 0.4 eV too low to 1.4 eV too high. These figures are from before hydrogen was tethered to the anions in the melt. The channel's gap, which the barrier for electrons subtracts, is unchecked, as are the density, the permittivity and the bonds.", "properties": {}}, "caveats": ["By our own rule, a cell is partly crystallised if its cations' strongest Bragg peak is over half a perfect crystal's. Glassy ones have 0.15 to 0.4 of it, and some lie between.", "The hybrid's gaps of these glasses can miss those of real films by about 2 eV either way. Silica's is 9.9 eV against a measured 8.9 (Afanas'ev and Stesmans, 2000)."], "quench_ps": 13.8, "partly_crystallised": false, "density_g_cm3": 6.593, "optical_permittivity_zz": 3.742, "gap_ev": {"r2scan": 3.825, "hse06": 4.899, "dielectric_dependent_pbe0": 5.831, "dielectric_dependent_pbe0_with_vibrations": 5.696}, "cations": {"Ta": {"anions_around": 5.593, "median_bond_angstrom": 1.959}, "Y": {"anions_around": 6.333, "median_bond_angstrom": 2.313}}, "largest_force_left_ev_angstrom": 0.024, "structure_from_learned_potential": {"lattice_angstrom": [[11.811, 0.0, 0.0], [0.0, 11.811, 0.0], [0.0, 0.0, 11.811]], "sites_fractional": [["O", 0.4397, 0.4704, 0.0313], ["O", 0.2123, 0.9493, 0.9769], ["O", 0.405, 0.8545, 0.854], ["O", 0.9411, 0.3783, 0.3041], ["Ta", 0.6465, 0.2378, 0.6996], ["O", 0.9856, 0.9516, 0.633], ["O", 0.6204, 0.2388, 0.5368], ["O", 0.0772, 0.501, 0.812], ["O", 0.8077, 0.0827, 0.0472], ["Y", 0.3155, 0.9245, 0.1463], ["Ta", 0.4903, 0.4069, 0.8992], ["Ta", 0.2112, 0.3409, 0.5625], ["O", 0.9318, 0.3215, 0.8391], ["O", 0.2461, 0.6568, 0.8328], ["Ta", 0.8394, 0.9481, 0.9495], ["O", 0.5082, 0.1129, 0.3781], ["O", 0.7248, 0.719, 0.2871], ["Ta", 0.2614, 0.8093, 0.894], ["O", 0.2979, 0.2747, 0.6949], ["O", 0.1289, 0.4412, 0.4538], ["O", 0.0359, 0.2022, 0.0221], ["O", 0.3934, 0.0649, 0.8124], ["O", 0.2334, 0.3662, 0.8981], ["O", 0.1552, 0.111, 0.8013], ["Ta", 0.9278, 0.3368, 0.6795], ["O", 0.2541, 0.3203, 0.1677], ["Ta", 0.9891, 0.8207, 0.7358], ["Ta", 0.1862, 0.6779, 0.1644], ["O", 0.4296, 0.2603, 0.9185], ["O", 0.7096, 0.3815, 0.3632], ["O", 0.5638, 0.5617, 0.312], ["O", 0.6477, 0.6439, 0.0777], ["O", 0.5242, 0.8385, 0.1624], ["O", 0.234, 0.1639, 0.9872], ["Y", 0.3283, 0.1843, 0.2883], ["Ta", 0.0023, 0.5725, 0.9355], ["O", 0.7986, 0.5072, 0.2098], ["Ta", 0.6725, 0.8847, 0.5667], ["Ta", 0.7973, 0.3301, 0.2254], ["Ta", 0.9163, 0.0544, 0.5333], ["O", 0.1652, 0.8266, 0.2142], ["O", 0.3914, 0.8937, 0.3224], ["Ta", 0.821, 0.055, 0.2385], ["O", 0.0667, 0.4384, 0.0387], ["O", 0.5863, 0.0867, 0.7173], ["Y", 0.4419, 0.4724, 0.2095], ["Ta", 0.0865, 0.9501, 0.321], ["Ta", 0.3065, 0.1918, 0.8325], ["Ta", 0.6729, 0.7868, 0.1553], ["O", 0.9019, 0.1955, 0.5953], ["O", 0.2921, 0.7565, 0.0441], ["O", 0.1387, 0.8517, 0.79], ["O", 0.2472, 0.4886, 0.6354], ["O", 0.5395, 0.3326, 0.7443], ["O", 0.7762, 0.6021, 0.7372], ["O", 0.933, 0.0904, 0.8692], ["O", 0.9707, 0.7095, 0.6294], ["O", 0.7891, 0.8354, 0.0521], ["O", 0.2691, 0.2482, 0.453], ["O", 0.6918, 0.1947, 0.2625], ["O", 0.6481, 0.9567, 0.9042], ["O", 0.6369, 0.3927, 0.1452], ["Ta", 0.0123, 0.5023, 0.3643], ["Ta", 0.2414, 0.5042, 0.7902], ["O", 0.8561, 0.5432, 0.9856], ["Ta", 0.7117, 0.5617, 0.3517], ["O", 0.8197, 0.3316, 0.0585], ["O", 0.4393, 0.0602, 0.1819], ["O", 0.7284, 0.2099, 0.8518], ["O", 0.4663, 0.3264, 0.3273], ["O", 0.8521, 0.8812, 0.8038], ["O", 0.7668, 0.0035, 0.5979], ["O", 0.9743, 0.7051, 0.8566], ["O", 0.7685, 0.3405, 0.6762], ["O", 0.077, 0.5936, 0.2534], ["O", 0.9933, 0.9369, 0.9897], ["O", 0.2116, 0.0419, 0.2575], ["O", 0.8189, 0.0501, 0.3966], ["O", 0.702, 0.5618, 0.5093], ["O", 0.568, 0.8614, 0.6868], ["Ta", 0.7142, 0.4997, 0.0519], ["Ta", 0.5308, 0.9642, 0.8051], ["O", 0.0818, 0.2927, 0.6322], ["O", 0.7688, 0.7668, 0.5529], ["O", 0.8925, 0.5879, 0.4157], ["O", 0.8935, 0.1971, 0.2203], ["Ta", 0.095, 0.066, 0.9388], ["O", 0.5985, 0.9074, 0.4317], ["Ta", 0.5204, 0.967, 0.2923], ["Ta", 0.162, 0.3159, 0.039], ["O", 0.933, 0.4749, 0.6064], ["Ta", 0.5936, 0.2508, 0.3818], ["O", 0.9454, 0.9565, 0.2324], ["O", 0.403, 0.4988, 0.8064], ["O", 0.3076, 0.5981, 0.2167], ["O", 0.0986, 0.6549, 0.0316], ["Ta", 0.8323, 0.613, 0.6019], ["O", 0.6885, 0.9548, 0.221], ["O", 0.0898, 0.844, 0.423], ["O", 0.645, 0.4498, 0.9161], ["Ta", 0.8545, 0.218, 0.9423], ["O", 0.0366, 0.0668, 0.4275]]}, "structure_after_r2scan": {"lattice_angstrom": [[12.102, 0.301, -0.279], [0.301, 11.472, 0.183], [-0.279, 0.183, 11.453]], "sites_fractional": [["O", 0.4452, 0.4778, 0.0222], ["O", 0.2356, 0.9411, 0.9799], ["O", 0.3851, 0.8294, 0.8366], ["O", 0.9198, 0.3868, 0.2956], ["Ta", 0.6663, 0.2022, 0.7072], ["O", 0.9797, 0.9726, 0.6291], ["O", 0.6076, 0.2435, 0.5481], ["O", 0.0791, 0.5019, 0.8003], ["O", 0.8286, 0.0756, 0.0512], ["Y", 0.3239, 0.9031, 0.1677], ["Ta", 0.497, 0.3982, 0.8965], ["Ta", 0.1913, 0.3361, 0.5584], ["O", 0.9332, 0.3286, 0.8341], ["O", 0.249, 0.6376, 0.8296], ["Ta", 0.8855, 0.943, 0.9661], ["O", 0.5102, 0.1152, 0.3872], ["O", 0.698, 0.7332, 0.2576], ["Ta", 0.252, 0.7885, 0.8977], ["O", 0.286, 0.2922, 0.714], ["O", 0.1235, 0.4225, 0.424], ["O", 0.0478, 0.2019, 0.0372], ["O", 0.4035, 0.0603, 0.8109], ["O", 0.2326, 0.3644, 0.9102], ["O", 0.1708, 0.109, 0.8071], ["Ta", 0.9118, 0.369, 0.6648], ["O", 0.2594, 0.3253, 0.1804], ["Ta", 0.9796, 0.8281, 0.7184], ["Ta", 0.16, 0.6734, 0.1642], ["O", 0.4296, 0.2556, 0.938], ["O", 0.6957, 0.3914, 0.3642], ["O", 0.5456, 0.5738, 0.2984], ["O", 0.6458, 0.6585, 0.0414], ["O", 0.5095, 0.8467, 0.1575], ["O", 0.2439, 0.1599, 0.0043], ["Y", 0.3313, 0.1798, 0.3076], ["Ta", 0.9975, 0.571, 0.919], ["O", 0.7725, 0.5191, 0.202], ["Ta", 0.6837, 0.9206, 0.6125], ["Ta", 0.7764, 0.3302, 0.2249], ["Ta", 0.9111, 0.0852, 0.5216], ["O", 0.1606, 0.823, 0.2209], ["O", 0.4185, 0.8801, 0.3478], ["Ta", 0.8182, 0.0431, 0.2358], ["O", 0.0673, 0.4464, 0.0413], ["O", 0.6042, 0.0399, 0.7272], ["Y", 0.4212, 0.4798, 0.2034], ["Ta", 0.0944, 0.9551, 0.33], ["Ta", 0.3138, 0.1895, 0.8469], ["Ta", 0.6526, 0.8095, 0.1093], ["O", 0.8997, 0.2424, 0.545], ["O", 0.287, 0.7354, 0.0536], ["O", 0.1201, 0.8436, 0.7977], ["O", 0.231, 0.4895, 0.6154], ["O", 0.5563, 0.2858, 0.7712], ["O", 0.8531, 0.5307, 0.7005], ["O", 0.9623, 0.0875, 0.8817], ["O", 0.9886, 0.7126, 0.6062], ["O", 0.8005, 0.8418, 0.0528], ["O", 0.2651, 0.2253, 0.4755], ["O", 0.6825, 0.1955, 0.2705], ["O", 0.5924, 0.8979, 0.9507], ["O", 0.6445, 0.3827, 0.1212], ["Ta", 0.9905, 0.5026, 0.3646], ["Ta", 0.2414, 0.4848, 0.7774], ["O", 0.8545, 0.5459, 0.9709], ["Ta", 0.6909, 0.5859, 0.3357], ["O", 0.8299, 0.3368, 0.0571], ["O", 0.4301, 0.0559, 0.197], ["O", 0.7557, 0.1893, 0.8576], ["O", 0.457, 0.3337, 0.3302], ["O", 0.8581, 0.9066, 0.8096], ["O", 0.7682, 0.0626, 0.6175], ["O", 0.9491, 0.7064, 0.8347], ["O", 0.7671, 0.3236, 0.6769], ["O", 0.0479, 0.6029, 0.248], ["O", 0.0325, 0.9248, 0.0152], ["O", 0.2159, 0.037, 0.2684], ["O", 0.8134, 0.0322, 0.4021], ["O", 0.7027, 0.6112, 0.5005], ["O", 0.5776, 0.8336, 0.7001], ["Ta", 0.7179, 0.508, 0.0321], ["Ta", 0.5116, 0.9261, 0.8145], ["O", 0.069, 0.306, 0.6428], ["O", 0.7965, 0.7979, 0.6138], ["O", 0.8781, 0.6274, 0.3952], ["O", 0.8771, 0.1908, 0.2321], ["Ta", 0.1175, 0.0627, 0.9487], ["O", 0.6207, 0.9248, 0.4657], ["Ta", 0.5302, 0.9659, 0.3052], ["Ta", 0.1646, 0.3173, 0.0504], ["O", 0.9409, 0.4773, 0.53], ["Ta", 0.5887, 0.2588, 0.3881], ["O", 0.9454, 0.9446, 0.2437], ["O", 0.4029, 0.477, 0.7872], ["O", 0.2741, 0.582, 0.2298], ["O", 0.0911, 0.6675, 0.0079], ["Ta", 0.8516, 0.6321, 0.5664], ["O", 0.6778, 0.9618, 0.2108], ["O", 0.1273, 0.8607, 0.4486], ["O", 0.6421, 0.4597, 0.896], ["Ta", 0.8802, 0.2251, 0.9466], ["O", 0.0295, 0.0807, 0.4188]]}, "run_times": ["r²SCAN and HSE06 on the channel in our DFT code, 2 runs (3 to 12 atoms): 22 to 28 s each on 16 vCPUs (AMD EPYC, Intel Xeon).", "melt, quench and vibrations of the glass with PET-MAD, 6 runs (102 atoms): 2,096 to 2,597 s each on 4 vCPUs (AMD EPYC).", "r²SCAN relaxation of the glass in our DFT code, 6 runs (102 atoms): 348 to 755 s each on 16 vCPUs (AMD EPYC).", "levels of the glass in our DFT code, once with HSE06 and twice with dielectric-dependent PBE0, 6 runs (102 atoms): 241 to 563 s each on 16 vCPUs (AMD EPYC).", "melt and quench of the film with PET-MAD, 16 runs (121 atoms): 1,140 to 2,093 s each on 4 vCPUs (AMD EPYC, Intel Xeon).", "relaxation of the sheet on the film with PET-MAD and D3, 16 runs (157 atoms): 261 to 845 s each on 4 vCPUs (AMD EPYC, Intel Xeon).", "r²SCAN+rVV10 relaxation of the stack in our DFT code, 16 runs (157 atoms): 61 to 223 s each on 16 vCPUs (AMD EPYC, Intel Xeon)."]}